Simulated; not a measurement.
{"formula": "AuIrF6", "space_group": "P-1", "property": "a calculation that gave no result", "of": {"calculation": "magnetocrystalline anisotropy", "settings": {"functional": "r2SCAN", "self-consistent": false}}, "method": {"name": "magnetocrystalline anisotropy, for the crystal as relaxed in r²SCAN", "program": "dft"}, "notes": ["The remaining notes are on the crystal's structure and ground state.", "The magnetic orders were compared without spin–orbit coupling, which is strong on Ir, and can change which is lowest.", "r²SCAN can choose the wrong magnetic order, or give one to a crystal that really has none."], "caution": "The crystal's structure or ground state is in some doubt; see the notes after the results.", "structure": {"cell": {"a": 5.052, "b": 4.972, "c": 5.492, "alpha": 106.83, "beta": 93.1, "gamma": 117.76}, "sites": [["Au", "1a", 0, 0, 0], ["Ir", "1f", 0.5, 0, 0.5], ["F", "2i", 0.14, 0.6125, 0.2839], ["F", "2i", 0.256, 0.1356, 0.7032], ["F", "2i", 0.4382, 0.1946, 0.2529]], "relaxed_in": "r²SCAN", "starting_structure": "a calculated one from the Alexandria database"}, "ground_state": {"method": "r²SCAN", "program": "dft", "energy_above_hull_meV_per_atom": 31, "magnetic_order": "ferromagnetic"}, "notes_on_the_results": {"notes": ["The anisotropy is not settled, since second variation couldn't be solved, and self-consistent runs alone aren't made for an order of so low a symmetry. The finest k-mesh has 180 points, with a smearing of 0.05 eV.", "The remaining notes are on the crystal's structure and ground state.", "Without a U, the gap in r²SCAN of a compound with moments on an open d shell can be several times too narrow."]}, "run_times": {"this_calculation": ["r²SCAN single point with force-theorem magnetic anisotropy, stopped by an error (8 atoms, 180 k-points, spin-polarised): 40 s on 16 vCPUs (AMD EPYC).", "r²SCAN single point (8 atoms, 180 k-points, spin-polarised): 17 s on 16 vCPUs (AMD EPYC).", "pymatgen, Ewald sums of magnetic dipoles: 1 s on 4 vCPUs (AMD EPYC).", "Together these used 15 vCPU-minutes."]}}